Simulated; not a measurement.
{"property": "energy of a planar fault", "host": "GaN", "host_structure": "wurtzite", "fault": "I1 stacking fault on (0 0 0 1)", "condition": "+2% of biaxial strain", "series": ["The I1 stacking fault on (0 0 0 1) in wurtzite GaN, by biaxial strain"], "definition": "The energy is the excess over the perfect crystal, for each unit of the fault's area. The strain lies in the fault's plane, and the crystal is free along the normal.", "method": "r²SCAN, with plane waves and PAW, in a periodic cell of 38 atoms with no vacuum, and one fault in its 49 Å. The stacking defines the structure, so none was searched for. The atoms and the cell relaxed along the normal, keeping the threefold symmetry. The plane waves faded out smoothly about a cutoff of 510 eV, with Gaussian smearing of 0.01 eV, and energies are taken to zero width. It was relaxed on 8×8×1 (generalised) k-points, and its energy is on 14×14×1 (generalised). The DFT code's search for lower electronic states ran on each final structure, and included magnetic ones. HSE06, PBEsol and LDA repeated it as single points on r²SCAN's structures, at 480, 480 and 480 eV. The structures were scaled by 1.000 for PBEsol and 0.991 for LDA, which brings the pure host to that functional's own volume. HSE06 took the coarser mesh, and its energies add r²SCAN's change from that to the finer one. TASK gave band edges alone. There is no spin–orbit coupling, and no vibration or temperature. Neighbours are listed out to 2.37 Å, or to 1.22 times the nearest one's distance if that is more.", "known_errors": "Against measured intrinsic, I2 and single Shockley faults in 20 semiconductors, the median error was 10% (6 mJ/m²) in r²SCAN, 11% in HSE06, 18% in PBEsol and 29% in LDA. r²SCAN missed by a factor of 1.7 to 4.6 in ZnO, where it was low, and in GaN, InN, BeO, ZnS and ZnSe, where it was high. Other stackings' energies weren't checked. Cells half as long again moved 14 faults' energies by 1.2 mJ/m² (0.5%) on average, and at most by 9 (2.5%). The effect of strain or of carriers hasn't been checked against measurements.", "fault_energy_mJ_per_m2": {"r2SCAN": 30.2, "HSE06": 41.8, "PBEsol": 24.7, "LDA": 22.6}, "agreement": "The methods agree on the sign. They span 19.2, or 64% of their mean size.", "band_edges": {"about": "These are one-electron levels of the repeated cell, with no exciton. Each shift is from the perfect crystal's edge, aligned by the atoms' potentials midway between faults, and a narrowing over the gap means that the bands overlap. r²SCAN looked for the edges at the crystal's valleys and along lines of the plane's zone, and the other functionals took its best k-points, which are in the cell's first two reciprocal vectors. A share is a level's within 5 Å of a fault's middle, where 21% of the atoms lie. A level that the fault binds weakly or repels depends on the faults' spacing, and on the field that their steps of potential leave between them. A shift away from the gap comes from the repetition, and a lone fault has none. Against 12 measured falls of an exciton's energy at stacking faults, HSE06's narrowing had a median error of 23% (0.03 eV). It was within 15% for six of seven faults in 4H-SiC and 78% too large for the (4,1) fault, and 31 to 52% too small in GaN, ZnO and GaAs. Other boundaries' levels weren't checked. Cells half as long again moved five narrowings by 0.02 eV (14%) on average, and more than doubled 3C-SiC's, which is polar.", "HSE06": {"perfect_gap_eV": 2.945, "narrowing_eV": 0.026, "last_filled_level": {"shift_eV": 0.005, "share_near_a_fault": 0.22, "k_in_the_plane": [0.0, 0.0]}, "first_empty_level": {"shift_eV": -0.021, "share_near_a_fault": 0.27, "k_in_the_plane": [0.0, 0.0]}}, "r2SCAN": {"perfect_gap_eV": 2.113, "narrowing_eV": 0.024, "last_filled_level": {"shift_eV": 0.005, "share_near_a_fault": 0.22, "k_in_the_plane": [0.0, 0.0]}, "first_empty_level": {"shift_eV": -0.019, "share_near_a_fault": 0.26, "k_in_the_plane": [0.0, 0.0]}}, "TASK": {"perfect_gap_eV": 2.845, "narrowing_eV": 0.03, "last_filled_level": {"shift_eV": 0.006, "share_near_a_fault": 0.22, "k_in_the_plane": [0.0, 0.0]}, "first_empty_level": {"shift_eV": -0.024, "share_near_a_fault": 0.28, "k_in_the_plane": [0.0, 0.0]}}, "agreement_on_the_narrowing": "The methods agree on the sign. They span 0.006, or 22% of their mean size."}, "rise_in_an_electron's_potential_energy_across_the_fault_towards_the_cation_face_eV": {"r2SCAN": -0.124, "HSE06": -0.132, "PBEsol": -0.117, "LDA": -0.117}, "at_the_fault_r2SCAN": {"energy_for_each_cell_of_the_plane_meV": 17.2, "area_of_that_cell_ang2": 9.13, "on_the_coarser_mesh_mJ_per_m2": 30.3, "expansion_along_the_normal_ang": 0.009, "layers_by_cubic_or_hexagonal_stacking": "hhhhhhhhhchhhhhhhhh", "nearest_inequivalent_atoms": [{"element": "N", "height_ang": -4.16, "stacking": "hexagonal", "neighbours_ang": "1 Ga at 1.958, 3 Ga at 1.972", "bader_charge_e": -1.66}, {"element": "Ga", "height_ang": -3.55, "stacking": "hexagonal", "neighbours_ang": "1 N at 1.958, 3 N at 1.972", "bader_charge_e": 1.66}, {"element": "N", "height_ang": -1.59, "stacking": "hexagonal", "neighbours_ang": "1 Ga at 1.958, 3 Ga at 1.971", "bader_charge_e": -1.65}, {"element": "Ga", "height_ang": -0.98, "stacking": "cubic", "neighbours_ang": "1 N at 1.962, 3 N at 1.971", "bader_charge_e": 1.66}, {"element": "N", "height_ang": 0.98, "stacking": "cubic", "neighbours_ang": "1 Ga at 1.962, 3 Ga at 1.973", "bader_charge_e": -1.65}, {"element": "Ga", "height_ang": 1.59, "stacking": "hexagonal", "neighbours_ang": "1 N at 1.958, 3 N at 1.973", "bader_charge_e": 1.65}, {"element": "N", "height_ang": 3.55, "stacking": "hexagonal", "neighbours_ang": "1 Ga at 1.958, 3 Ga at 1.972", "bader_charge_e": -1.66}, {"element": "Ga", "height_ang": 4.16, "stacking": "hexagonal", "neighbours_ang": "1 N at 1.958, 3 N at 1.972", "bader_charge_e": 1.66}]}, "perfect_crystal_r2SCAN": {"space_group": "P6_3mc (186)", "unstrained_cell_to_which_the_indices_refer": {"a_ang": 3.184, "b_ang": 3.184, "c_ang": 5.184, "alpha": 90.0, "beta": 90.0, "gamma": 120.0}, "bulk_modulus_at_fixed_shape_and_sites_GPa": 197, "unstrained_gap_eV": 2.37, "stress_xx_yy_zz_GPa_tension_positive": [8.3, 8.3, 0.0], "atoms": [{"element": "N", "neighbours_ang": "1 Ga at 1.959, 3 Ga at 1.971", "bader_charge_e": -1.66}, {"element": "Ga", "neighbours_ang": "1 N at 1.959, 3 N at 1.971", "bader_charge_e": 1.66}]}, "structure_r2SCAN": {"space_group": "R3m (160)", "cell_ang": [[3.247, 0.0, 0.0], [1.624, 2.812, 0.0], [-1.624, 0.937, 48.797]], "atoms_ang": ["Ga 0.000 0.000 -0.004", "N 1.624 2.812 1.954", "Ga 1.624 0.937 2.564", "N 1.624 0.937 4.522", "Ga 1.624 2.812 5.132", "N 1.624 2.812 7.090", "Ga 1.624 0.937 7.700", "N 1.624 0.937 9.658", "Ga 1.624 2.812 10.268", "N 1.624 2.812 12.226", "Ga 1.624 0.937 12.836", "N 1.624 0.937 14.794", "Ga 1.624 2.812 15.404", "N 1.624 2.812 17.362", "Ga 1.624 0.937 17.972", "N 1.624 0.937 19.930", "Ga 1.624 2.812 20.540", "N 1.624 2.812 22.498", "Ga 1.624 0.937 23.106", "N 1.624 0.937 25.067", "Ga 0.000 1.875 25.681", "N 0.000 1.875 27.639", "Ga 1.624 0.937 28.248", "N 1.624 0.937 30.207", "Ga 0.000 1.875 30.816", "N 0.000 1.875 32.775", "Ga 1.624 0.937 33.384", "N 1.624 0.937 35.343", "Ga 0.000 1.875 35.952", "N 0.000 1.875 37.911", "Ga 1.624 0.937 38.520", "N 1.624 0.937 40.479", "Ga 0.000 1.875 41.088", "N 0.000 1.875 43.047", "Ga 1.624 0.937 43.656", "N 1.624 0.937 45.615", "Ga 0.000 1.875 46.224", "N 0.000 1.875 48.183"]}, "run_times": ["r²SCAN relaxation of the perfect crystal, in the DFT code (4 atoms): 12 s on 8 vCPUs (AMD EPYC).", "r²SCAN relaxation of a fault, with single points of it and of the perfect crystal, in the DFT code (38 atoms): 104 s on 16 vCPUs (AMD EPYC).", "HSE06 single points on r²SCAN's structures, in the DFT code (40 atoms): 28 s on one H200.", "PBEsol search for the perfect crystal's volume, in the DFT code (4 atoms): 4 s on 8 vCPUs (AMD EPYC).", "PBEsol single points on r²SCAN's structures, in the DFT code (38 atoms): 56 s on 16 vCPUs (AMD EPYC).", "LDA search for the perfect crystal's volume, in the DFT code (4 atoms): 4 s on 8 vCPUs (AMD EPYC).", "LDA single points on r²SCAN's structures, in the DFT code (38 atoms): 50 s on 16 vCPUs (AMD EPYC).", "TASK single points on r²SCAN's structures, in the DFT code (38 atoms): 90 s on 16 vCPUs (AMD EPYC)."]}